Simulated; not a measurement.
{"formula": "RbPuSbO6", "space_group": "Imma", "property": "electric field gradients and quadrupole couplings", "method": {"name": "r²SCAN", "program": "dft", "known_error": "In our tests on 74 crystals, none a known magnet or with a U, 83 quadrupole couplings lay typically 10% from the measured ones, but small ones can be far off, and in four salts with nearly degenerate d orbitals Fe's Mössbauer splittings were mostly 1.6 to 3 times too large."}, "notes": ["The gradients are for atoms at rest. Vzz is the tensor's principal value of largest size. A coupling is the size of eQVzz/h, for the isotope's tabulated quadrupole moment Q (Stone, IAEA, INDC(NDS)-0833, 2021). A site's number counts its element's sites in the structure's order.", "Spin–orbit coupling is left out, which can move the gradients at and beside Pu and Sb. In our tests it moved some heavy elements' by next to nothing, and Bi's in Bi₂Se₃ by over half.", "The gradients are those of the magnetic state, whose order, uneven filling of the orbitals or slight distortion can give a site a gradient or an asymmetry that the structure's symmetry forbids. Where it makes a site's atoms differ, the largest is given. An NQR line leaves out the hyperfine field of that order, which would split it.", "The remaining notes are on the crystal's structure and ground state.", "A partly filled 5f shell has several states in r²SCAN, and a calculation can end in one that is up to 0.1 eV per atom above the lowest, with another gap and another ranking of the magnetic orders.", "r²SCAN puts the filled 5f levels of plutonium too high and the empty ones too low, so the real gap may be much wider than r²SCAN's, as it was by 1.5 to 2 eV in our tests of three dioxides.", "The ground state's two gaps alone don't show whether spin–orbit coupling has inverted the bands.", "With spin–orbit coupling a gap in r²SCAN is usually too narrow, unless the bands are inverted, so it needn't be nearer the real one than the gap without.", "r²SCAN can choose the wrong magnetic order, or give one to a crystal that really has none."], "caution": "Some of these results are doubtful; see the notes after them.", "structure": {"cell": {"a": 7.26, "b": 7.761, "c": 10.686}, "sites": [["Rb", "4e", 0, 0.25, 0.6069], ["Pu", "4a", 0, 0, 0], ["Sb", "4c", 0.25, 0.25, 0.25], ["O", "4e", 0, 0.25, 0.318], ["O", "4e", 0, 0.25, 0.9287], ["O", "16j", 0.1984, 0.0651, 0.1259]], "relaxed_in": "r²SCAN", "starting_structure": "a calculated one from the Alexandria database"}, "values": {"sites": {"Rb": {"Vzz_1e21_V_per_m2": -0.6, "asymmetry": 0.94, "isotope": "87Rb", "quadrupole_coupling_size_MHz": 1.92, "highest_NQR_line_MHz": 1.1}, "Pu": {"Vzz_1e21_V_per_m2": null}, "Sb": {"Vzz_1e21_V_per_m2": -5.19, "asymmetry": 0.19, "Vzz_axis": "towards a neighbouring O", "isotope": "121Sb", "quadrupole_coupling_size_MHz": 68.2, "highest_NQR_line_MHz": 20.3}, "O1": {"Vzz_1e21_V_per_m2": 11.4, "asymmetry": 0.65, "isotope": "17O", "quadrupole_coupling_size_MHz": 7.06, "highest_NQR_line_MHz": 1.98}, "O2": {"Vzz_1e21_V_per_m2": 5.23, "asymmetry": 0.94, "isotope": "17O", "quadrupole_coupling_size_MHz": 3.24, "highest_NQR_line_MHz": 0.865}, "O3": {"Vzz_1e21_V_per_m2": 8.1, "asymmetry": 0.18, "isotope": "17O", "quadrupole_coupling_size_MHz": 5.02, "highest_NQR_line_MHz": 1.49}}}, "ground_state": {"method": "r²SCAN", "program": "dft", "energy_above_hull_meV_per_atom": 64, "magnetic_order": "antiferromagnetic"}, "notes_on_the_results": {"notes": ["In 10²¹ V/m², Vzz comes out as +5.66 (asymmetry 0.34) at Pu. That isn't given as a value, since the f shell may be partly filled, and this calculation can't be relied on for which of its orbitals are filled.", "By Löwdin's projections, Sb's p orbital along the axis of Vzz holds 0.57 electrons, and the two across it 0.58 each on average. These counts move charge from anions to cations, so they compare only between sites with like neighbours, and to about 0.03 electron. In our tests an imbalance of under 0.2 electron followed the gradient poorly.", "Where the asymmetry is near 1, Vzz's sign and axis say little.", "The remaining notes are on the crystal's structure and ground state.", "The ground state's moments on plutonium are the spins alone, without the orbital moments that spin–orbit coupling brings. The real moments on plutonium, and their order, may be quite different, or they may vanish."]}, "run_times": {"this_property": ["r²SCAN single point with electric field gradients (18 atoms, 5×5×5 k-mesh, spin-polarised): 20 s on 16 vCPUs (AMD EPYC).", "r²SCAN single point (18 atoms, 5×5×5 k-mesh, spin-polarised): 23 s on 16 vCPUs (AMD EPYC).", "Together these used 11 vCPU-minutes."]}}